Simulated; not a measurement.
{"formula": "TaSe4", "space_group": "P4/mcc", "property": "surface energy and work function", "of": {"face": "(1 1 0)", "termination": "Se, with Se at 1.13 Å and Ta at 1.97 Å beneath it as cut"}, "method": {"name": "r²SCAN on a slab", "program": "dft", "known_error": "In our r²SCAN tests, work functions were 0.2 eV too low on average and up to 0.7 (37 faces of 16 crystals), and five elements' mean surface energies within 21% of measurement; compounds' are untested."}, "notes": ["The surface stress is rough: in our test on one face of a metal, it went from 0.8 to 1.9 N/m with the mesh and the thickness.", "The cut breaks 7.4 Se–Se (2.55 Å) bonds per nm², for the two new faces together.", "The slab is bare and stoichiometric. A learned potential (PET-OMat) chose its cut and starting positions, from which r²SCAN relaxed it. A reconstruction may have been missed, and no other thickness was tried.", "The values leave out spin–orbit coupling."], "caution": "Some of these results are doubtful; see the notes after them.", "structure": {"cell": {"a": 5.968, "c": 6.433}, "sites": [["Ta", "2a", 0, 0, 0.25], ["Se", "8m", 0.1338, 0.3333, 0]], "relaxed_in": "r²SCAN", "starting_structure": "a calculated one, made by putting other elements into a structure from the Materials Project or the Crystallography Open Database and relaxing it with the learned potential PET-OMat", "slab": {"atoms": 30, "thickness_A": 12.7, "surface_cell": {"a": 6.43, "b": 8.44, "gamma": 90.0}}}, "values": {"surface_energy_J_per_m2": 0.063, "work_function_eV": 4.1, "tensile_surface_stress_averaged_over_directions_N_per_m": -0.2, "outer_atoms_move_out_from_slab_middle_A": {"Se": -0.08}}, "ground_state": {"method": "r²SCAN", "program": "dft", "energy_above_hull_meV_per_atom": 46, "magnetic_order": "none"}, "notes_on_the_results": {"notes": ["Relaxing forms new Se–Se bonds of 2.33 Å in place of severed ones.", "The surface energy is so low that long-range dispersion forces, which r²SCAN lacks, may add much to it.", "The atoms of so soft a crystal can stay where the learned potential left them, with forces under the limit, so the outer atoms' moves are unsure."]}, "run_times": {"this_property": ["The learned potential PET-OMat, first guess at the structure, which DFT may not use (10 atoms): 9 s on 4 vCPUs (AMD EPYC).", "The learned potential PET-OMat, screening and relaxations of candidate slabs, 3 runs (at most 112 atoms): from 33 s (1 face) to 3.1 min (13 faces) on 16 vCPUs, summing to 4.7 min.", "r²SCAN relaxation in a fixed cell (30 atoms, 42 k-points, cell with vacuum, 7 steps): 2.1 min on 4 vCPUs (Intel Xeon 6975P-C).", "r²SCAN single point, 4 runs: from 21 s (10 atoms, 1,125 k-points) to 1.8 min (30 atoms, 90 k-points, cell with vacuum) on 4 vCPUs, summing to 3.8 min.", "r²SCAN relaxation in a fixed cell, 2 runs (cell with vacuum): 37 s (30 atoms, 30 k-points, 6 steps) and 78 s (40 atoms, 18 k-points, 7 steps) on 16 vCPUs (AMD EPYC).", "r²SCAN single point, 2 runs (cell with vacuum): 27 s (30 atoms, 63 k-points) and 71 s (40 atoms, 45 k-points) on 16 vCPUs (AMD EPYC).", "Together these used 2.6 vCPU-hours.", "These runs were for 3 cuts of its faces together."]}}